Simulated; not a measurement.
{"formula": "NaBa3Ir2O9", "space_group": "P6_3/mmc", "property": "a calculation that gave no result", "of": {"calculation": "magnetocrystalline anisotropy", "settings": {"functional": "r2SCAN", "self-consistent": false}}, "method": {"name": "magnetocrystalline anisotropy, for the crystal as relaxed in r²SCAN", "program": "dft"}, "notes": ["The remaining notes are on the crystal's structure and ground state.", "The ground state's two gaps alone don't show whether spin–orbit coupling has inverted the bands.", "With spin–orbit coupling a gap in r²SCAN is usually too narrow, unless the bands are inverted, so it needn't be nearer the real one than the gap without.", "The magnetic orders were compared without spin–orbit coupling, which is strong on Ir, and can change which is lowest.", "r²SCAN can choose the wrong magnetic order, or give one to a crystal that really has none."], "caution": "The crystal's structure or ground state is in some doubt; see the notes after the results.", "structure": {"cell": {"a": 5.9, "c": 14.39}, "sites": [["Na", "2a", 0, 0, 0], ["Ba", "2b", 0, 0, 0.25], ["Ba", "4f", "1/3", "2/3", 0.0888], ["Ir", "4f", "1/3", "2/3", 0.6594], ["O", "6h", 0.5111, 0.0222, 0.25], ["O", "12k", 0.1784, 0.3568, 0.5894]], "relaxed_in": "r²SCAN", "starting_structure": "a calculated one from the Materials Project"}, "ground_state": {"method": "r²SCAN", "program": "dft", "energy_above_hull_meV_per_atom": 0, "magnetic_order": "antiferromagnetic"}, "notes_on_the_results": {"notes": ["The anisotropy is not settled, since second variation couldn't be solved, and self-consistent runs alone aren't made for an order of so low a symmetry. The finest k-mesh has 42 points, with a smearing of 0.05 eV.", "The remaining notes are on the crystal's structure and ground state.", "The crystal's relaxation began in space group C2/c with 30 atoms in the primitive cell, and ended within 0.03 Å of the higher symmetry of space group P6_3/mmc.", "Against the structure on which the magnetic orders were first compared, the lowest one's relaxation shifts atoms by up to 0.06 Å.", "Without a U, the gap in r²SCAN of a compound with moments on an open d shell can be several times too narrow."]}, "run_times": {"this_calculation": ["r²SCAN single point with force-theorem magnetic anisotropy, stopped by an error (30 atoms, 42 k-points, spin-polarised): 2.0 min on 16 vCPUs (AMD EPYC).", "r²SCAN single point (30 atoms, 42 k-points, spin-polarised): 63 s on 16 vCPUs (AMD EPYC).", "pymatgen, Ewald sums of magnetic dipoles: 1 s on 4 vCPUs (AMD EPYC).", "Together these used 48 vCPU-minutes."]}}